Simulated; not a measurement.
{"formula": "Ca3GeO", "space_group": "Pnma", "property": "Seebeck coefficient against doping and temperature", "of": {"carriers": "holes"}, "method": {"name": "Boltzmann equation at a constant relaxation time, on HSE06's bands with spin–orbit coupling, as our own script fitted them to its levels and r²SCAN's", "program": "The DFT code and BoltzTraP2 26.3.1", "known_error": "In our tests on 16 doped crystals with gaps under 1 eV in r²SCAN, it missed 66 measured coefficients by 20 μV/K in the median, and nine in ten by under 70. Our checks add no k-points between the lines that a note describes, so a value can occasionally be off by several times what they show, above all where many bands cross near an edge, as in a supercell."}, "notes": ["Each mass is that of one parabolic band with as many holes and the same conductivity or Seebeck coefficient. Those are of the holes alone, and count the undoped crystal's own among them.", "The values without an axis are for grains of all orientations side by side.", "While one sign of carrier conducts, the coefficient depends on how the relaxation time changes with energy, and not on its length. The second set of values has scattering in proportion to the density of states, which in doped crystals missed measurements by more, nearly always falling short, and sometimes had the wrong sign.", "Doping only moves the Fermi level in the static crystal's bands, which is crude at 10²¹ per cm³. Phonon drag and polarons are left out, and whether the crystal can be so doped or so heated isn't calculated."], "caution": "Some of these results are doubtful; see the notes after them.", "structure": {"cell": {"a": 6.649, "b": 9.413, "c": 6.669}, "sites": [["Ca", "4c", 0.002, 0.25, 0.0384], ["Ca", "8d", 0.2353, 0.0195, 0.7353], ["Ge", "4c", 0.4934, 0.25, -0.0011], ["O", "4a", 0, 0, 0]], "relaxed_in": "r²SCAN", "starting_structure": "a measured one from the Crystallography Open Database"}, "values": {"net_doping_per_cm3": [1e+18, 1e+19, 1e+20, 1e+21], "seebeck_coefficient_microvolt_per_K": {"300 K": [354, 177, 74, null], "600 K": [475, 287, 137, 51], "900 K": [333, 357, 190, 75]}, "seebeck_coefficient_with_scattering_by_density_of_states_microvolt_per_K": {"300 K": [271, null, 24, null], "600 K": [381, 195, 59, -4], "900 K": [261, 255, 96, 0]}, "seebeck_coefficient_by_axis_microvolt_per_K": {"a": {"300 K": [354, 178, 74, null], "600 K": [476, 288, 139, 52], "900 K": [330, 359, 192, 77]}, "b": {"300 K": [null, null, 73, null], "600 K": [null, null, 136, 49], "900 K": [335, 355, 188, 73]}, "c": {"300 K": [354, 178, 74, null], "600 K": [476, 287, 137, 51], "900 K": [334, 357, 190, 75]}}, "conductivity_over_relaxation_time_1e18_per_ohm_m_s": {"300 K": [null, 1.3, 11, null], "600 K": [0.12, 1.2, 10, 67], "900 K": [0.16, 1.0, 9.3, 63]}, "conductivity_over_relaxation_time_by_axis_1e18_per_ohm_m_s": {"a": {"300 K": [0.14, 1.3, 10, null], "600 K": [0.12, 1.1, 10, 68], "900 K": [0.16, 1.0, 9.3, 64]}, "b": {"300 K": [null, null, 11, null], "600 K": [null, null, 10, 67], "900 K": [0.16, 1.1, 9.5, 62]}, "c": {"300 K": [0.14, 1.3, 11, null], "600 K": [0.12, 1.1, 10, 67], "900 K": [0.16, 1.0, 9.3, 62]}}, "undoped_seebeck_coefficient_microvolt_per_K": {"300 K": null, "600 K": null, "900 K": 23}, "undoped_seebeck_coefficient_with_scattering_by_density_of_states_microvolt_per_K": {"300 K": null, "600 K": null, "900 K": null}, "undoped_seebeck_coefficient_by_axis_microvolt_per_K": {"a": {"300 K": null, "600 K": null, "900 K": 16}, "b": {"300 K": null, "600 K": null, "900 K": null}, "c": {"300 K": null, "600 K": null, "900 K": 23}}, "undoped_conductivity_over_relaxation_time_1e18_per_ohm_m_s": {"300 K": null, "600 K": 0.0076, "900 K": 0.12}, "undoped_conductivity_over_relaxation_time_by_axis_1e18_per_ohm_m_s": {"a": {"300 K": 4.5e-06, "600 K": 0.0075, "900 K": 0.12}, "b": {"300 K": null, "600 K": null, "900 K": 0.12}, "c": {"300 K": 4.5e-06, "600 K": 0.0075, "900 K": 0.12}}, "undoped_carriers_of_each_sign_per_cm3": {"300 K": 16000000000000.0, "600 K": 3.2e+16, "900 K": 5.9e+17}, "fermi_level_below_the_valence_band_top_eV": {"300 K": [-0.03, 0.04, 0.18, null], "600 K": [-0.14, -0.01, 0.16, 0.49], "900 K": [-0.26, -0.09, 0.12, 0.46]}, "conductivity_mass_in_electron_masses": {"300 K": [null, 0.22, 0.27, null], "600 K": [0.24, 0.24, 0.28, 0.42], "900 K": [0.27, 0.28, 0.3, 0.45]}, "seebeck_mass_in_electron_masses": {"300 K": [0.34, 0.36, 0.55, null], "600 K": [0.44, 0.46, 0.58, 0.86], "900 K": [0.54, 0.55, 0.63, 0.87]}, "highest_power_factor_over_relaxation_time_1e10_W_per_m_K2_s": {"300 K": null, "600 K": 21, "900 K": 40}, "doping_at_that_power_factor_per_cm3": {"300 K": null, "600 K": 3e+20, "900 K": 4e+20}, "seebeck_coefficient_at_that_power_factor_microvolt_per_K": {"300 K": null, "600 K": 94, "900 K": 117}, "with_a_coefficient_of_at_least_100_microvolt_per_K": {"highest_power_factor_over_relaxation_time_1e10_W_per_m_K2_s": {"300 K": null, "600 K": 21}, "doping_at_that_power_factor_per_cm3": {"300 K": null, "600 K": 2e+20}, "seebeck_coefficient_at_that_power_factor_microvolt_per_K": {"300 K": null, "600 K": 101}}, "gap_of_these_bands_eV": 0.65}, "ground_state": {"method": "r²SCAN", "program": "dft", "energy_above_hull_meV_per_atom": 0, "magnetic_order": "none"}, "notes_on_the_results": {"notes": ["The bands are r²SCAN's, corrected by a fit to HSE06's own levels at 35 k-points. Near the edges the fit misses a point that is left out of it by about 3 meV, on average.", "The bands have a gap of 0.65 eV, against a gap of 0.38 eV in r²SCAN with spin–orbit coupling. HSE06 was made self-consistent on a thin k-mesh, which can widen a narrow gap by about 0.05 eV.", "Within 0.3 eV of their top, the valence bands have maxima at Γ (one valley), at Γ (one valley, 0.02 eV lower) and at Γ (one valley, 0.17 eV lower).", "The sums count the calculated bands' states within 1.2 eV of the band edges, with BoltzTraP2's limit on the Fermi function's argument (fd._FD_XMAX) set to 60. For the second set, our script finds the mean squared velocity at each energy in bins of 0.005 meV, on up to eight randomly shifted k-meshes.", "BoltzTraP2 interpolated the bands from 659 k-points that symmetry leaves distinct, and misses further points near the edges by about 1 meV. The crystal's lattice planes lie up to 9.4 Å apart, so each k-point near a band edge was put on a line of 12 across the zone, at right angles to those planes. As a check, the sums were repeated with lines of half as many, and with a Fourier series that is smoother from one line to the next, each time with other random shifts. That changes the given tables of Seebeck coefficients and conductivities by 5% or less, with a coefficient's size taken as at least 86 μV/K and at most 500. Any that it changes by over 5%, or doesn't give, is null, as is an axis's coefficient wherever its conductivity is. So is any mass or power factor that rests on one, or itself changes by over 10%, or whose best doping isn't settled.", "The undoped crystal's own electrons and holes change the coefficient by 10 μV/K or more up to 10¹⁸ per cm³ at 900 K, and the second set's often at heavier doping and lower temperature too. Those values hang on the gap, and on giving electrons and holes the same relaxation time.", "The undoped values hang on the gap, and the coefficient above all on the assumption that electrons and holes have the same relaxation time. At 300 and 600 K they hold only for a perfect crystal, since a real one's defects can outnumber so few carriers.", "A Seebeck coefficient is also null where the Fermi level would lie over 0.5 eV beyond the gap, which wasn't calculated.", "The highest power factor is sought among the dopings of 10¹⁷ to 10²¹ per cm³ that give the coefficient the carriers' own sign, and leave the Fermi level within 0.5 eV of the gap. At 600 K its coefficient is under 100 μV/K in size, so the carriers' own conduction of heat would leave a poor thermoelectric.", "The remaining notes are on the crystal's structure and ground state.", "In r²SCAN, a gap as narrow as this crystal's is often half the real one, or less."]}, "run_times": {"this_property": ["r²SCAN+SOC single point with band energies, 12 runs (20 atoms, 54 k-points): from 22 s (bands at 5 k-points) to 6.5 min (bands at 67 k-points) on 16 vCPUs, summing to 27 min.", "Gaussian-process model of a hybrid's correction to the bands, 3 runs: 1 s each on 4 vCPUs (Intel Xeon), summing to 3 s.", "HSE06+SOC single point with band energies, 3 runs (20 atoms, 8 k-points, light settings): from 2.2 min (bands at 9 k-points) to 2.9 min (bands at 12 k-points) on 32 vCPUs (AMD EPYC), summing to 7.6 min.", "BoltzTraP2, band interpolation and Boltzmann transport, 3 runs (20 atoms, 12 bands): from 13 s to 22 s (both of those: 659 irreducible k-points) on 4 vCPUs (AMD EPYC), summing to 52 s.", "BoltzTraP2, band interpolation and search for valleys (20 atoms, 12 bands, 194 irreducible k-points): 7 s on 4 vCPUs (AMD EPYC).", "Together these used 11 vCPU-hours."]}}